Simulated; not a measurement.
{"formula": "ZrTiRu", "space_group": "Imma", "property": "relaxed structure and formation energy", "method": {"name": "r²SCAN", "program": "dft", "known_error": "On alloys and other crystals with few anions or none in our tests, it missed measured formation enthalpies by 0.05 eV per atom and volumes by 1.5% on average. Its competing phases and elements may have used any of our builds. Put on one zero, their energies agreed within 0.13 meV per atom in nine of ten, but about one magnetic run in fifty ended in another state."}, "notes": ["A learned potential took the relaxation's first steps, and DFT finished it. No distortion of lower symmetry was looked for, except any that an order of spins or orbitals brings, so the crystal may be unstable against one.", "The hull is built from a list of measured and predicted phases of these elements, in the same method. Most of those were relaxed by a learned potential and then loosely by DFT, which in a few left the potential's cell as it was.", "In our tests the cohesive energies of 22 transition metals missed by 0.4 eV per atom on average, and a compound carries its elements' errors in proportion.", "The states at the Fermi level are averaged over about 0.1 eV.", "The formation energy is relative to ω-Zr (lower in r²SCAN than its usual form), ω-Ti (lower in r²SCAN than its usual form) and hcp Ru.", "Our list of phases has no other structure of this formula, so none was compared."], "values": {"formation_energy_eV_per_atom": -0.492, "energy_above_hull_meV_per_atom": 67, "cohesive_energy_eV_per_atom": 6.05, "band_gap_eV": 0.0, "states_at_fermi_level_per_eV_per_atom": 1.01, "unenhanced_sommerfeld_coefficient_mJ_per_K2_per_mol_of_atoms": 2.37, "density_g_per_cm3": 7.62, "volume_Å3_per_atom": 17.44, "magnetic_order": "none", "dimensions_of_bonding": 3, "is_polar": false, "nearest_neighbours_Å": {"Ti–Ru": 2.6, "Zr–Ru": 2.88}, "neighbours": {"Zr": "6 Ru (2 at 2.88 and 4 at 3.21 Å), 6 Ti (2 at 3.01 and 4 at 3.17 Å) and 4 Zr (2 at 3.16 and 2 at 3.34 Å)", "Ti": "4 Ru at 2.60 Å, 2 Ti at 2.74 Å and 6 Zr (2 at 3.01 and 4 at 3.17 Å) [icosahedron]", "Ru": "4 Ti at 2.60 Å, 2 Ru at 2.75 Å and 6 Zr (2 at 2.88 and 4 at 3.21 Å) [icosahedron]"}, "lowest_mixture_of_other_formulas": [{"formula": "TiRu", "space_group": "Pm-3m", "share_of_atoms": 0.667, "formation_energy_eV_per_atom": -0.839, "structure_is_from": "the Materials Project"}, {"formula": "Zr", "share_of_atoms": 0.333}], "energy_above_that_mixture_meV_per_atom": 67}, "structure": {"cell": {"a": 5.483, "b": 5.494, "c": 6.946}, "sites": [["Zr", "4e", 0, 0.25, 0.6362], ["Ti", "4c", 0.25, 0.25, 0.25], ["Ru", "4a", 0, 0, 0]], "relaxed_in": "r²SCAN", "before_relaxation": {"source": "a calculated one from the Alexandria database", "space_group": "Imma", "cell": {"a": 5.477, "b": 5.495, "c": 7.018}, "sites": [["Zr", "4e", 0, 0.25, 0.6343], ["Ti", "4c", 0.25, 0.25, 0.25], ["Ru", "4a", 0, 0, 0]]}}, "notes_on_the_results": {"notes": ["No lower state came from starting with parallel or opposed spins."]}, "run_times": {"relaxation_and_ground_state": ["The learned potential PET-MAD, first guess at the structure, which DFT may not use (6 atoms): 14 s on 4 vCPUs (Intel Xeon).", "r²SCAN single point, 15 runs: from 7 s (6 atoms, 96 k-points, spin-polarised) to 50 s (12 atoms, 150 k-points, spin-polarised, light settings) on 4 vCPUs (AMD EPYC), summing to 4.5 min.", "r²SCAN single point, 3 runs (spin-polarised, light settings): from 13 s to 45 s (both of those: 12 atoms, 192 k-points) on 16 vCPUs (AMD EPYC), summing to 83 s.", "r²SCAN relaxation (6 atoms, 7×7×7 k-mesh, 7 steps): 22 s on 4 vCPUs (AMD EPYC).", "r²SCAN single point with band energies (6 atoms, 432 k-points, bands at 326 k-points): 8 s on 16 vCPUs (AMD EPYC).", "Together these used 44 vCPU-minutes."]}}